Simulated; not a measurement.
{"formula": "Fe4CoPtSi2", "space_group": "P-4m2", "property": "orbital make-up of the electronic states", "method": {"name": "r²SCAN, with Löwdin's projections of the states", "program": "our DFT code", "known_error": "In our tests on 61 crystals, our DFT code and VASP agreed within 0.05 eV on a centre and 1 point on a share nine times in ten, but another choice of orbitals often changes a share by 10 to 60% of itself, and typically moves a centre by 0.1 eV, or by 0.3 for an early metal's d and 0.7 for a metal's p."}, "notes": ["Our DFT code projects the states on free atoms' orbitals, made orthogonal by Löwdin's method, and our own script averages over energy, so counts and shares are approximate.", "A shell's centre is the mean energy of the middle 80% of its filled states, over all its element's atoms, and its marks are the means around their 10% and 90% points. Its count includes its share of the bonds, so a formally empty shell has one too.", "Energies are from the Fermi level, and states are counted down to −12 eV, or −17 for Si 3p. A shell may have gaps between its marks, so its centre is a mean and needn't be a level. Weight in a distant band can pull a mark far out, and the centre too.", "Densities of states are of both spins, and are converged to about 5%, except beside narrow peaks and in dips. Those at the Fermi level are averaged over about 0.1 eV, so beside a steep edge they take in its tail.", "The rest of the states lies in shells that aren't named, such as most elements' outer s, or in no orbital, as between the atoms. Most metals' empty p shells aren't projected on, so their neighbours' counts and shares take in part of that weight.", "These states are calculated without spin–orbit coupling, which would split Pt 5d.", "The remaining notes are on the crystal's structure and ground state.", "r²SCAN puts the magnetic metals Cr, Fe and Co too low in energy beside many of their compounds, so one that has been made can seem unstable, most of all where that element is among its competing phases.", "r²SCAN can give a metal moments that are too large, or that the real one lacks, and can choose the wrong order."], "structure": {"cell": {"a": 4.036, "c": 5.763}, "sites": [["Fe", "1a", 0, 0, 0], ["Fe", "1c", 0.5, 0.5, 0.5], ["Fe", "2g", 0, 0.5, 0.2309], ["Co", "1b", 0.5, 0.5, 0], ["Pt", "1d", 0, 0, 0.5], ["Si", "2g", 0, 0.5, 0.762]], "relaxed_in": "r²SCAN", "starting_structure": "a calculated one from the Open Quantum Materials Database"}, "values": {"filled_shells": {"Fe 3d": {"electrons_per_atom": 6.8, "centre_eV": -2.73, "lower_mark_eV": -5.3, "upper_mark_eV": -0.8}, "Co 3d": {"electrons_per_atom": 7.9, "centre_eV": -2.62, "lower_mark_eV": -4.8, "upper_mark_eV": -0.9}, "Pt 5d": {"electrons_per_atom": 9.0, "centre_eV": -4.98, "lower_mark_eV": -7.1, "upper_mark_eV": -2.0}, "Si 3p": {"electrons_per_atom": 3.2, "centre_eV": -5.02, "lower_mark_eV": -7.5, "upper_mark_eV": -1.7}}, "states_at_the_fermi_level_per_eV_per_atom": 0.21, "mean_states_per_eV_per_atom_in_ranges_from_the_fermi_level": {"−1.5 to 0 eV": 0.82, "−0.3 to 0 eV": 0.4, "0 to 0.3 eV": 0.18, "0 to 1.5 eV": 0.65}, "shares_at_the_fermi_level_percent": {"Fe 3d": 41, "Si 3p": 24, "Co 3d": 9, "Pt 5d": 8, "the rest": 19}, "states_at_the_fermi_level_per_eV_per_atom_of_its_element": {"Fe 3d": 0.17, "Co 3d": 0.14, "Pt 5d": 0.14, "Si 3p": 0.2}}, "ground_state": {"method": "r²SCAN", "program": "our DFT code", "energy_above_hull_meV_per_atom": 37, "magnetic_order": "ferromagnetic"}, "notes_on_the_results": {"notes": ["Within 1.5 eV of the Fermi level the density of states, per eV and atom and averaged over about 0.1 eV, is highest (1.35) at +1.25 eV. Within 1.5 eV of the Fermi level it is lowest (0.18) at +0.20 eV."]}, "run_times": {"this_property": ["Our DFT code, r²SCAN single point with density of states (8 atoms, 486 k-points, 3,072-point k-mesh for the density of states, spin-polarised): 67 s on 16 vCPUs (Intel Xeon)."]}}